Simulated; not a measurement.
{"formula": "Bi2(CO3)3", "space_group": "I2_13", "property": "Seebeck coefficient against doping and temperature", "of": {"carriers": "electrons"}, "method": {"name": "Boltzmann equation at a constant relaxation time, on HSE06's bands with spin–orbit coupling, as our own script fitted them to its levels and r²SCAN's", "program": "The DFT code and BoltzTraP2 26.3.1", "known_error": "In our only tests with gaps over 1 eV in r²SCAN, on three oxides and TiCoSb, whose gaps reach 2.2 eV, it fell short of all 14 measured coefficients, typically by a third."}, "notes": ["BoltzTraP2 interpolated the bands from 53 k-points that symmetry leaves distinct, and misses further points near the edges by about 2 meV.", "Each mass is that of one parabolic band with as many electrons and the same conductivity or Seebeck coefficient.", "While one sign of carrier conducts, the coefficient depends on how the relaxation time changes with energy, and not on its length. The second set of values has scattering in proportion to the density of states, which in doped crystals missed measurements by more, nearly always falling short, and sometimes had the wrong sign.", "The highest power factor is sought among the dopings of 10¹⁷ to 10²¹ per cm³ that give the coefficient the carriers' own sign, and leave the Fermi level within 0.5 eV of the gap.", "Doping only moves the Fermi level in the static crystal's bands, which is crude at 10²¹ per cm³. Phonon drag and polarons are left out, and whether the crystal can be so doped or so heated isn't calculated.", "The remaining notes are on the crystal's structure and ground state.", "With spin–orbit coupling a gap in r²SCAN is usually too narrow, so it needn't be nearer the real one than the gap without."], "values": {"net_doping_per_cm3": [1e+18, 1e+19, 1e+20, 1e+21], "seebeck_coefficient_microvolt_per_K": {"300 K": [-638, -440, -244, -71], "600 K": [-710, -511, -314, -126], "900 K": [-751, -552, -354, -161]}, "seebeck_coefficient_with_scattering_by_density_of_states_microvolt_per_K": {"300 K": [-595, -397, -204, -36], "600 K": [-671, -472, -275, -88], "900 K": [-717, -519, -321, -130]}, "conductivity_over_relaxation_time_1e18_per_ohm_m_s": {"300 K": [0.014, 0.14, 1.4, 9.9], "600 K": [0.01, 0.1, 0.98, 7.8], "900 K": [0.0075, 0.075, 0.73, 6.2]}, "fermi_level_above_the_conduction_band_bottom_eV": {"300 K": [-0.14, -0.08, -0.01, 0.09], "600 K": [-0.33, -0.21, -0.09, 0.06], "900 K": [-0.54, -0.36, -0.18, 0.02]}, "conductivity_mass_in_electron_masses": {"300 K": [1.9, 2.0, 2.0, 2.8], "600 K": [2.8, 2.8, 2.9, 3.6], "900 K": [3.8, 3.8, 3.8, 4.5]}, "seebeck_mass_in_electron_masses": {"300 K": [3.1, 3.1, 3.0, 2.4], "600 K": [2.7, 2.7, 2.6, 2.4], "900 K": [2.4, 2.4, 2.4, 2.3]}, "highest_power_factor_over_relaxation_time_1e10_W_per_m_K2_s": {"300 K": 9.3, "600 K": 14, "900 K": 17}, "doping_at_that_power_factor_per_cm3": {"300 K": 2e+20, "600 K": 5e+20, "900 K": 7e+20}, "seebeck_coefficient_at_that_power_factor_microvolt_per_K": {"300 K": -175, "600 K": -182, "900 K": -189}, "gap_of_these_bands_eV": 4.25}, "structure": {"cell": {"a": 9.42}, "sites": [["Bi", "8a", 0.0311, 0.0311, 0.0311], ["C", "12b", 0.3332, 0, 0.25], ["O", "12b", 0.4684, 0, 0.25], ["O", "24c", 0.0006, 0.1307, 0.2668]], "relaxed_in": "r²SCAN", "starting_structure": "a guess, made by putting other elements into another crystal's structure, and relaxing or resizing it with learned potentials"}, "ground_state": {"method": "r²SCAN", "program": "dft", "energy_above_hull_meV_per_atom": 0, "magnetic_order": "none"}, "notes_on_the_results": {"notes": ["The bands are r²SCAN's, corrected by a fit to HSE06's own levels at 33 k-points. Near the edges the fit misses a point that is left out of it by about 2 meV, on average.", "The bands have a gap of 4.25 eV, against a gap of 3.50 eV in r²SCAN with spin–orbit coupling.", "Within 0.3 eV of their bottom, the conduction bands have minima at a point near k = (0.4, 0, 0) (6 valleys, in one spin–orbit branch), at a point near k = (0.07, 0.07, 0.07) (one valley, in one spin–orbit branch, 0.06 eV higher), at H (one valley, in one spin–orbit branch, 0.07 eV higher), at a point near k = (0.87, 0.13, 0.13) (one valley, in one spin–orbit branch, 0.17 eV higher) and further off at other points. Here k is in the reciprocal axes of the conventional cell. Valleys with a barrier of under 15 meV between them count as one. Where the coupling parts the spins, a valley that is named for a point may lie beside it.", "The remaining notes are on the crystal's structure and ground state.", "Without spin–orbit coupling, a wide gap in r²SCAN of an oxide of Bi is typically within about 10% of the measured edge of absorption."]}, "run_times": {"this_property": ["r²SCAN+SOC single point with band energies, 4 runs (28 atoms, 3×3×3 k-mesh): from 16 s (bands at 2 k-points) to 79 s (bands at 64 k-points) on 16 vCPUs, summing to 2.2 min.", "Gaussian-process model of a hybrid's correction to the bands, 3 runs: 1 s each on 4 vCPUs (AMD EPYC), summing to 3 s.", "HSE06+SOC single point with band energies, 3 runs (28 atoms, 2×2×2 k-mesh, light settings): from 1.8 min (bands at 12 k-points) to 4.0 min (bands at 9 k-points) on 32 vCPUs, summing to 8.6 min.", "BoltzTraP2, band interpolation and Boltzmann transport (28 atoms, 22 bands, 53 irreducible k-points): 4 s on 4 vCPUs (AMD EPYC).", "BoltzTraP2, band interpolation and search for valleys (28 atoms, 22 bands, 53 irreducible k-points): 3 s on 4 vCPUs (AMD EPYC).", "Together these used 5.2 vCPU-hours."]}}